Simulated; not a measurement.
{"formula": "ScZrIn6", "space_group": "P4/mmm", "property": "electric field gradients and quadrupole couplings", "method": {"name": "r²SCAN", "program": "dft", "known_error": "In our tests on 74 crystals, 83 quadrupole couplings of various elements lay typically 10% from the measured ones, and within 25% four times in five, though small ones can be far off."}, "notes": ["The gradients are for atoms at rest. Vzz is the tensor's principal value of largest size. A coupling is the size of eQVzz/h, for the isotope's tabulated quadrupole moment Q (Stone, IAEA, INDC(NDS)-0833, 2021). A site's number counts its element's sites in the structure's order.", "Spin–orbit coupling is left out, which can move the gradients at and beside In. In our tests it moved some heavy elements' by next to nothing, and Bi's in Bi₂Se₃ by over half."], "caution": "Some of these results are doubtful; see the notes after them.", "values": {"sites": {"Sc": {"Vzz_1e21_V_per_m2": 0.46, "asymmetry": 0.0, "isotope": "45Sc", "quadrupole_coupling_size_MHz": 2.46, "highest_NQR_line_MHz": 0.527}, "Zr": {"Vzz_1e21_V_per_m2": -1.05, "asymmetry": 0.0, "isotope": "91Zr", "quadrupole_coupling_size_MHz": 4.45, "highest_NQR_line_MHz": 1.33}, "In1": {"Vzz_1e21_V_per_m2": 9.93, "asymmetry": 0.0, "Vzz_axis": "along c", "isotope": "115In", "quadrupole_coupling_size_MHz": 185, "highest_NQR_line_MHz": 30.9}, "In2": {"Vzz_1e21_V_per_m2": 13.2, "asymmetry": 0.0, "Vzz_axis": "along c", "isotope": "115In", "quadrupole_coupling_size_MHz": 247, "highest_NQR_line_MHz": 41.1}, "In3": {"Vzz_1e21_V_per_m2": 11.4, "asymmetry": 0.03, "Vzz_axis": "at right angles to c", "isotope": "115In", "quadrupole_coupling_size_MHz": 213, "highest_NQR_line_MHz": 35.5}}}, "structure": {"cell": {"a": 4.48, "c": 8.962}, "sites": [["Sc", "1a", 0, 0, 0], ["Zr", "1b", 0, 0, 0.5], ["In", "1c", 0.5, 0.5, 0], ["In", "1d", 0.5, 0.5, 0.5], ["In", "4i", 0, 0.5, 0.2489]], "relaxed_in": "r²SCAN", "starting_structure": "a calculated one from the Alexandria database"}, "ground_state": {"method": "r²SCAN", "program": "dft", "energy_above_hull_meV_per_atom": 20, "magnetic_order": "none"}, "notes_on_the_results": {"notes": ["By Löwdin's projections, In1's p orbital along the axis of Vzz holds 0.60 electrons, and the two across it 0.77 each on average; In2's p orbital along the axis of Vzz holds 0.57 electrons, and the two across it 0.75 each on average; In3's p orbital along the axis of Vzz holds 0.59 electrons, and the two across it 0.76 each on average. These counts move charge from anions to cations, so they compare only between sites with like neighbours, and to about 0.03 electron. In our tests an imbalance of under 0.2 electron followed the gradient poorly.", "At Sc and Zr, a coarser mesh of k-points may change the gradient by up to a quarter, or by 0.04 × 10²¹ V/m² where it is small."]}, "run_times": {"this_property": ["r²SCAN single point with electric field gradients (8 atoms, 2,250 k-points): 17 s on 16 vCPUs (AMD EPYC).", "r²SCAN single point with electric field gradients (8 atoms, 980 k-points): 19 s on 4 vCPUs (AMD EPYC).", "r²SCAN single point (8 atoms, 486 k-points): 16 s on 4 vCPUs (AMD EPYC).", "Together these used 6.9 vCPU-minutes."]}}